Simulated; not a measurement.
{"fragment": "SiH3", "formula": "SiH3", "covered_by": "O*, 8 in the cell, or 5.9 a nm²", "face": "Mo₃Si(110)", "about": "Part of a network of reactions for the thermal atomic layer deposition of Mo3Si on itself. The slab was cut from the crystal at rev-vdW-DF2's lattice (a = 4.891 Å), and is 6.7 Å thick, with its lowest 44% of atoms held and Si outermost. In rev-vdW-DF2 it had the lowest surface energy of 15 endings of 5 low-index faces that aren't polar, each in its smallest cell, at chemical potentials midway between those of the film's equilibria with its two neighbouring solids. In rev-vdW-DF2's tests of this slab with Cl, CO and an adatom, a finer k-mesh than the energies' moved an energy of adsorption by up to 0.008 eV (0.5%), a wider cell (where the site was the same) by 0.005 eV (0.3%), and more held layers by 0.05 eV (3.1%), where the percentages are of those energies' mean size.", "method": "Plane-wave PAW DFT in our DFT code. rev-vdW-DF2 made the structures and vibrations, from starts that learned potentials proposed, and r²SCAN+rVV10, optB88-vdW and RPBE are single points on those structures. optB88-vdW is close kin to rev-vdW-DF2, so their agreement shows little. RPBE has no dispersion, so it binds large fragments too weakly, to the slab and to each other. A star marks what is adsorbed. Energies are electronic, with no zero-point energy unless they say so. PET-MAD ran with D3 dispersion. The slab is Mo48Si24, with its lowest 32 atoms held, in a cell of 1.35 nm² by 22.5 Å, with a dipole correction. Its k-mesh is 2×2 shifted for structures and 3×3 shifted for energies, which are extrapolated from a Gaussian smearing of 0.2 eV. Each energy had a search for lower electronic states. rev-vdW-DF2's also tested for a magnet, and the other methods have spin only where it found one. In a bond or a structure the slab's atoms are marked (s) and the layer's (l), and z is from the slab's highest atom under the layer alone. Atoms count as bonded within 1.22 times the sum of their covalent radii plus 0.1 Å, and hollows of different stacking aren't told apart. Wavenumbers are with the slab held still, so by the reduced mass the stretch of a bond to one of its atoms is too low, by up to about half where that atom is much the lighter. The layer is held still too, so the stretch of a heavy atom's bond to one of its light atoms can be several times too low. The layer's copies are spectators, and whatever the equation names is added to them. Every structure has that same count, which stay whole on the slab but are arranged anew, and its energy is taken against the layer alone, as its own search arranged it, which needn't be the lowest way. What is added can squeeze the spectators into the rest of a small cell, which can cost more than on a wide face at this coverage. Only a metal atom that is added, bare or in a complex, may bond to spectators, and not if one of its ligands is their like. Any other bond to one counts as another species, and so as another step. Whether such a layer would form, or last at a process's temperature, isn't tested here.", "the_layer_alone_in_rev-vdW-DF2": {"copies_by_their_bonds": {"O to 2 Mo and 1 Si": 8}}, "known_errors": ["Against 9 binding energies of H, O and small molecules on Ru, Rh and Ir, derived from measurements, the mean absolute error was 0.33 eV (29% of the mean size) in rev-vdW-DF2, 0.49 (43%) in r²SCAN+rVV10, 0.33 (29%) in optB88-vdW and 0.29 (25%) in RPBE. In rev-vdW-DF2, all of them were too strong. RPBE's error is mostly that of NH₃ and two alkanes, which it binds too weakly or not at all. In rev-vdW-DF2, 7 differences between them of over 0.2 eV (0.61 on average) were 25% off, and 100% had the right sign. So rev-vdW-DF2 missed our pass mark (0.2 eV and 25%, with differences under 50% off and 85% right in sign). Trends between faces are barely tested. No measured case had a halogen, a precursor or a large ligand, or was on Mo or a compound.", "That check is of clean faces. Among spectators only two values were checked, water's binding among O on Ru and CO's barrier to burning among O on Rh (with 0.44 of a layer, against the measured 0.5), and the mean absolute error was 0.18 eV (20% of the mean size) in rev-vdW-DF2, 0.33 (37%) in r²SCAN+rVV10, 0.18 (21%) in optB88-vdW and 0.27 (30%) in RPBE. These are too few for a pass.", "A lower arrangement may exist. A fragment that is no step's reactant has seldom had such a start.", "Of 161 random states and tops on covered faces, a search twice as long from another seed found one lower by over 0.1 eV for 29 (18%), by 1.12 eV at most, and only a higher one for 25. It found one for 1 of the 2 that had none.", "In 14 random cases with no spin in the narrower cells, VASP's r²SCAN+rVV10 gave the saddles' heights over their two ends within 0.008 eV of this program's on average (1.0% of their mean size), and 0.04 eV at worst."], "search": "The learned potential PET-MAD relaxed 64 starts, and then 32 changes to the lowest. Some were set aside, as it bonded to a spectator (8 starts); it broke up (1 start). Another learned potential relaxed the lowest again. DFT relaxed 5 of the proposed structures.", "reaction": "SiH4(g) → SiH3* + 0.5 H2(g)", "its_energy_eV": {"covered": {"rev-vdW-DF2": -1.09, "r²SCAN+rVV10": -1.35, "optB88-vdW": -0.89, "RPBE": -0.55, "range": "0.80 eV, 82% of their mean size (0.46 eV without RPBE)", "signs": "agree"}, "clean": {"rev-vdW-DF2": -1.18, "r²SCAN+rVV10": -1.31, "optB88-vdW": -0.98, "RPBE": -0.67}}, "rise_from_the_clean_face_eV": {"rev-vdW-DF2": 0.09, "r²SCAN+rVV10": -0.04, "optB88-vdW": 0.1, "RPBE": 0.13, "range": "0.17 eV, of values near zero (0.14 eV without RPBE)", "signs": "differ"}, "in_rev-vdW-DF2": {"bonded": "Si to 2 Mo and 2 Si; H to 1 Mo (×2)", "bonded_on_the_clean_face": "Si to 2 Mo and 2 Si; H to 1 Mo (×2)", "bonds_to_the_slab_Å": {"Si1–Mo(s)": [2.47, 2.51], "Si1–Si(s)": [2.5, 2.53], "H2–Mo(s)": [1.79], "H4–Mo(s)": [1.8]}, "own_bonds_Å": {"Si1–H2": 1.85, "Si1–H3": 1.48, "Si1–H4": 1.75}, "bader_charge_e": -0.27, "bader_charges_e": {"Si1": 1.18, "H2": -0.38, "H3": -0.59, "H4": -0.47}, "work_function_eV": {"the_layer_alone": 5.3, "with_it": 5.1}, "wavenumbers_cm-1": "106 209 347 455 519 567 636 727 965 1594 1646 2203", "to_the_nearest_spectators_Å": ["H2–O(l) 2.99", "H4–O(l) 4.15", "Si1–O(l) 4.65"], "structure_Å": "Si1 0.00 0.00 1.32; H2 0.68 -1.71 1.16; H3 0.03 -0.03 2.80; H4 -0.53 1.67 1.23; Mo(s) 0.42 -1.49 -0.60; Mo(s) -0.38 1.61 -0.56; Si(s) -2.01 -0.59 -0.04; Si(s) 2.01 0.70 -0.05; O(l) 3.32 -3.08 0.79; O(l) -4.59 2.44 0.88; O(l) -2.71 -3.69 0.50"}, "run_times": ["a search for a fragment's layers with the learned potential PET-MAD (104 atoms): 3,660 s on 16 vCPUs (AMD EPYC).", "anneals by molecular dynamics, and relaxations with a learned potential, and not DFT (80 atoms): 89 s on one shared H100.", "relaxations with a learned potential, and not DFT, 2 runs (80 to 84 atoms): 1 to 2 s each on one shared H100.", "rev-vdW-DF2 relaxation of a slab in our DFT code, 10 runs (80 to 84 atoms): 67 to 254 s each on 16 vCPUs (AMD EPYC, Intel Xeon).", "rev-vdW-DF2 single point on a slab in our DFT code, with a search for lower electronic states, 3 runs (80 to 84 atoms): 67 to 411 s each on 16 vCPUs (AMD EPYC, Intel Xeon).", "a search for a fragment's poses with the learned potential PET-MAD (76 atoms): 140 s on 16 vCPUs (AMD EPYC).", "a search for a fragment's poses among spectators with the learned potential PET-MAD (84 atoms): 302 s on 16 vCPUs (AMD EPYC).", "r²SCAN+rVV10 single point on a slab in our DFT code, with a search for lower electronic states, 2 runs (80 to 84 atoms): 141 to 158 s each on 16 vCPUs (AMD EPYC).", "optB88-vdW single point on a slab in our DFT code, with a search for lower electronic states, 2 runs (80 to 84 atoms): 54 to 61 s each on 16 vCPUs (AMD EPYC).", "RPBE single point on a slab in our DFT code, with a search for lower electronic states, 2 runs (80 to 84 atoms): 36 to 64 s each on 16 vCPUs (AMD EPYC).", "rev-vdW-DF2 force constants of an adsorbate by finite differences in our DFT code (84 atoms): 451 s on 16 vCPUs (Intel Xeon)."]}